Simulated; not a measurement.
{"formula": "Ni2TiIn", "space_group": "Fm-3m", "property": "optical response and colour of a metal", "method": {"name": "r²SCAN", "program": "dft", "known_error": "In our tests on 21 metals, its reflectance near 633 nm missed the measured one by 4 percentage points in the median, but by 19 to 28 in copper, TiN and AuAl₂, and in an earlier test by 38 in VN."}, "notes": ["The spectrum is that of independent particles, without local fields or spin–orbit coupling. The free electrons' damping isn't calculated, but taken as 0.1 eV. The transitions between bands are smeared by 0.1 eV, and their lifetimes, which would smooth peaks and dips, are left out.", "A reflectance is a flat surface's at normal incidence, and the colour is that of its mirror reflection in daylight. They and ε are means over polarisations. The film is free-standing and has that mean ε, and the sunlight is AM1.5G. The sphere is far smaller than the wavelength, and a value for a range is a mean over photon energy. The dip is the lowest clear local minimum from 390 to 750 nm, and its place is only rough.", "The lowest plasmon is taken as the first energy at which ε₁ rises through zero with an ε₂ under 2, or under 5 if that zero is sharp. The strongest peak of energy loss can lie far higher. Over 8 eV ε₁ often grazes zero, so the plasmon can be many eV wide, and another zero could have counted. Its energy hasn't been tested against measurement."], "caution": "The crystal's structure or ground state is in some doubt; see the notes after the results.", "structure": {"cell": {"a": 6.067}, "sites": [["Ni", "8c", 0.25, 0.25, 0.25], ["Ti", "4a", 0, 0, 0], ["In", "4b", 0.5, 0.5, 0.5]], "relaxed_in": "r²SCAN", "starting_structure": "a calculated one from the Materials Project"}, "values": {"unscreened_plasma_energy_of_free_electrons_eV": 3.94, "lowest_plasmon_eV": 14.03, "interband_onset_eV": null, "reflectance_percent": {"450 nm": 55, "550 nm": 47, "633 nm": 52, "650 nm": 52}, "permittivity_at_633_nm": {"ε1": 5.8, "ε2": 22}, "dip_in_reflectance": {"wavelength_nm": 520, "reflectance_percent": 44}, "interband_ε2": {"0.5 eV": 39, "0.75 eV": 45, "1 eV": 24, "1.25 eV": 13, "1.5 eV": 13, "2 eV": 21, "3 eV": 25, "5 eV": 6.5}, "colour_CIELAB": {"L*": 75, "a*": 7, "b*": -5, "C*": 9}, "sunlight_absorbed_by_an_opaque_piece_percent": 47, "daylight_through_a_10_nm_film_percent": 25, "absorption_of_a_small_sphere_in_water_um2_per_um3": {"400 to 700 nm": 9.8, "700 to 1350 nm": 6.5}, "mean_interband_ε2_from_800_to_2500_nm": 26}, "ground_state": {"method": "r²SCAN", "program": "dft", "energy_above_hull_meV_per_atom": 22, "magnetic_order": "none"}, "notes_on_the_results": {"notes": ["The mean ε₁ first rises through zero at 1.28 eV, but with an ε₂ of 14 that is too damped to count as a plasmon. The lowest zero that is sharp, or has little loss, is the plasmon at 14.03 eV.", "Up to 8 eV, the mean ε₂ of the transitions between bands has local peaks of 23 at 1.9 eV and 27 at 3.0 eV. It is already over 1 at 0.3 eV, the lowest energy that is looked at, so no onset is given. A clear window, in which it stays under 1 just above the plasmon, is looked for only where the plasmon lies under 5 eV.", "Between 0.5 and 5 eV, a small sphere of it in water absorbs with its most prominent peak at 1.28 eV, where its cross-section for each volume is 9.4 μm² per μm³ and ε is −0.07 + 14i. By 5 eV that cross-section has risen further, to 76. The sphere's plasmon needs ε₁ near −3.5 and a small ε₂.", "The remaining notes are on the crystal's structure and ground state.", "Learned potentials relaxed some other structures of this formula and put them higher, and DFT didn't calculate them, so one may still be lower."]}, "run_times": {"this_property": ["r²SCAN single point with independent-particle optics (4 atoms, 1,024 k-points, 34 empty bands): 60 s on 4 vCPUs (AMD EPYC)."]}}